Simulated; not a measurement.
{"material": "amorphous SiO₂/largely crystalline HfO₂ with an oxide layer of 75% Tb and 25% Sc", "family": "dipole layers between amorphous silica and largely crystalline hafnia", "design": {"dopant": "Sc", "codopant": "Tb", "share": 75}, "added_cations_1e14_per_cm2": {"Sc": 1.81, "Tb": 5.44}, "method": "Learned potentials made this structure. NEP89 quenched the two films, and PET-MAD relaxed them, and then, with every mass set to 25 u, melted the middle of the stack at 5000 K, held it at 3200 K for 4.5 ps, cooled it to 1400 K in 9 ps and then to 100 K, and relaxed it. r²SCAN in our DFT code at 500 eV (PAW, Γ point, dipole correction) then relaxed it for up to 12 steps, towards 0.12 eV/Å. Atoms tagged 0 stayed where the potentials put them, and those tagged 2 moved as one body. The undoped stacks' and crystalline oxides' values were calculated beforehand in our DFT code, with the same PAW files. A threshold shift is the vacuum step of a blank, which is the same stack with a layer of HfO₂, less this stack's. The learned potential is poor for open 4f shells, so it melted Y in place of Tb, and only the DFT relaxation tells the two apart. There Tb is trivalent, with its 4f electrons held in the core, so their levels are left out of the gap.", "check_against_measurements": "This method missed its check: for six elements, differences between mean shifts were 0.32 V off, where 0.25 was allowed and predicting no change gives 0.44. That supports a large change's direction, and not its size. The other quantities are unchecked. Measured with Sc alone, in other stacks: −0.05 V for a whole film of its oxide, with fixed charge taken out (Adachi et al., ECS Transactions 11(4), 157, 2007). No measured shift was compared for Tb.", "limits": "There is no silicon channel, gate metal or fixed charge, and the layer was put at the interface by hand. The potentials have no explicit long-range electrostatics. PET-MAD's energies favour large dipoles more than r²SCAN's do, so it probably exaggerates differences between layers. The slab's free faces can set its gap. The melt's height is fixed by an assumed volume for each oxide, which the added thickness mostly repeats.", "note": "This is one small glass. Its step scatters from glass to glass by 0.6 to 1.2 V, depending on the layer, so only the mean of many is a prediction. A state's shares are as our DFT code divides it among the atoms, and another division would give other shares.", "caution": "Some of these results are doubtful; see the notes after them.", "zero_of_the_shifts": "The blank only adds HfO₂ to HfO₂, which should shift nothing, yet its vacuum step lies 0.26 ± 0.05 V from that of the stack with no layer, for an unknown cause. So the zero of these shifts is unsure by about that much, and those from the blank were mostly more negative than the measured ones. This layer's mean shift is negative from the blank and positive from the stack with no layer, so the calculation doesn't show which way it moves a threshold.", "threshold_shift_of_all_cells_V": {"mean": -0.254, "standard_error": 0.078, "cells": 127, "mean_from_the_stack_with_no_layer": 0.014}, "r2SCAN": {"vacuum_step_hafnia_less_silica_eV": -0.699, "slab_gap_eV": 4.324, "highest_filled_state_shares": {"O": 0.95, "Si": 0.0, "Hf": 0.03, "Tb": 0.01, "Sc": 0.0}, "lowest_empty_state_shares": {"O": 0.4, "Si": 0.0, "Hf": 0.6, "Tb": 0.0, "Sc": 0.0}, "threshold_shift_V": -0.578, "largest_force_left_eV_per_angstrom": 0.076, "dopants": {"Sc": {"effective_coordination_number": 4.05, "oxygen_bond_angstrom": 2.0, "share_of_its_oxygens_on_Si": 0.57, "share_of_its_oxygens_on_Hf": 0.14}, "Tb": {"effective_coordination_number": 5.54, "oxygen_bond_angstrom": 2.261, "share_of_its_oxygens_on_Si": 0.21, "share_of_its_oxygens_on_Hf": 0.71}}, "Si_O_Si_bridges": 44, "oxygens_on_one_Si": 8, "O_O_bonds": 0}, "structure_from_the_learned_potentials": {"cell_angstrom": [10.5, 10.5, 29.0], "elements": "O O O O O O Si O Si Si Si O O O O O Si Si Si O O O O O O Si Si Si O O O Si O O O O Si O O O O Si O O O O Si Si O O Si Si O O Si O O O O O Si Si Si Si O O O Si O O O Si O O Hf O O Hf Hf Hf O O O Hf O O O O Hf O O O Hf O O Hf O O O O Hf O Hf O O Hf O O O O O O Hf Hf Hf O Hf Hf O O O Hf Hf O Hf O O O Hf O Hf O O O O O O O O Hf Hf O O Hf Tb O O O Sc Tb O Tb O Tb O Tb Sc O O O O O O Tb", "tags": "01000110010010111010110110011101111010000110111101110000110000011010101022221112112112212212212122211122122221112211111112221112121121212122221111111111111111111111", "positions_angstrom": [[2.609, 7.785, 8.192], [7.131, 5.419, 11.444], [5.663, 5.964, 8.409], [4.306, 8.141, 6.244], [8.296, 1.01, 6.08], [5.342, 9.652, 12.476], [6.889, 9.631, 11.886], [8.242, 5.737, 7.404], [5.286, 4.387, 8.343], [0.643, 6.196, 11.155], [10.488, 8.053, 6.358], [6.395, 3.799, 7.333], [5.4, 3.88, 12.527], [2.153, 3.563, 5.624], [5.582, 3.824, 9.855], [1.181, 9.881, 9.419], [3.999, 4.545, 13.057], [8.825, 5.439, 5.918], [1.268, 8.297, 8.971], [3.838, 4.085, 7.681], [4.515, 0.42, 10.336], [4.11, 6.168, 12.763], [0.274, 1.742, 5.914], [7.51, 2.734, 11.413], [5.858, 1.705, 14.577], [6.728, 1.001, 6.411], [0.624, 3.317, 6.158], [3.926, 10.056, 11.652], [7.861, 7.042, 9.596], [9.5, 0.788, 10.593], [6.477, 1.127, 8.039], [5.737, 0.162, 9.255], [9.41, 3.322, 9.867], [6.881, 10.086, 10.295], [3.801, 4.272, 14.667], [6.797, 8.0, 7.428], [0.423, 3.572, 9.333], [1.538, 8.068, 5.84], [9.853, 0.628, 8.108], [2.889, 5.972, 6.169], [6.051, 10.086, 5.987], [2.966, 7.346, 12.758], [1.113, 2.069, 9.734], [4.785, 4.361, 5.264], [2.824, 0.536, 12.242], [0.95, 4.833, 10.24], [6.416, 3.961, 11.282], [0.182, 0.666, 9.478], [9.567, 6.902, 5.62], [9.564, 6.322, 11.54], [7.154, 0.807, 14.42], [8.028, 6.738, 11.171], [9.976, 4.324, 5.588], [4.895, 9.647, 8.308], [7.15, 6.618, 8.221], [6.222, 2.207, 5.427], [3.004, 8.027, 14.244], [1.036, 7.468, 10.285], [7.487, 4.775, 5.155], [0.604, 3.731, 7.712], [3.409, 4.463, 6.147], [5.507, 8.925, 6.99], [6.265, 3.812, 5.713], [9.077, 2.314, 11.156], [3.276, 8.515, 11.622], [0.049, 7.833, 8.009], [10.097, 2.413, 12.41], [2.859, 7.511, 6.608], [1.568, 6.487, 12.468], [9.984, 9.557, 6.009], [7.542, 8.11, 11.962], [9.77, 0.587, 6.501], [8.86, 3.587, 21.831], [1.867, 8.838, 21.838], [7.11, 10.252, 22.317], [3.61, 1.192, 23.845], [0.124, 4.692, 20.204], [3.8, 0.652, 17.927], [1.959, 3.565, 19.756], [5.362, 2.339, 23.419], [2.054, 4.815, 18.114], [7.031, 4.512, 16.224], [3.616, 8.883, 23.796], [0.016, 0.9, 18.133], [7.021, 7.345, 15.803], [1.863, 6.116, 22.029], [7.113, 6.442, 23.841], [8.128, 7.581, 18.229], [7.112, 5.001, 22.315], [1.863, 3.588, 21.834], [9.004, 4.954, 18.141], [5.365, 3.585, 21.832], [3.612, 10.251, 22.32], [3.462, 7.549, 19.986], [8.862, 8.836, 21.835], [6.68, 6.188, 17.386], [0.114, 6.442, 23.843], [5.361, 0.864, 22.031], [7.112, 1.193, 23.841], [3.326, 2.185, 16.746], [0.283, 6.033, 17.807], [5.704, 6.948, 19.099], [8.861, 2.339, 23.416], [3.614, 3.634, 23.79], [4.702, 6.832, 16.784], [1.864, 7.587, 23.421], [1.863, 0.866, 22.03], [0.112, 1.194, 23.843], [3.614, 6.44, 23.841], [3.529, 2.274, 19.502], [8.873, 10.11, 18.106], [3.684, 4.782, 20.213], [0.112, 10.253, 22.319], [3.613, 5.001, 22.315], [9.0, 8.652, 19.68], [10.458, 9.874, 15.308], [5.343, 3.373, 19.653], [3.746, 6.175, 18.485], [7.108, 4.654, 20.153], [0.447, 2.263, 19.438], [10.448, 7.451, 16.49], [5.363, 7.588, 23.417], [1.862, 2.339, 23.419], [0.112, 8.884, 23.794], [5.22, 8.711, 19.791], [3.564, 10.047, 20.001], [7.012, 2.106, 20.138], [8.862, 0.863, 22.028], [1.826, 8.728, 19.592], [5.361, 8.836, 21.832], [7.131, 0.802, 18.695], [7.16, 9.756, 20.189], [5.363, 6.113, 22.026], [0.23, 1.953, 16.451], [7.11, 8.885, 23.791], [0.227, 4.777, 16.148], [7.112, 3.636, 23.793], [5.128, 4.594, 18.045], [0.109, 3.635, 23.79], [0.112, 5.003, 22.316], [8.863, 7.588, 23.42], [8.863, 6.115, 22.029], [0.084, 10.001, 20.124], [8.813, 3.662, 19.715], [1.751, 8.754, 15.996], [8.44, 1.728, 14.915], [2.8, 3.854, 12.248], [5.653, 1.96, 17.936], [10.336, 1.146, 14.502], [5.27, 3.197, 15.995], [1.711, 10.237, 18.035], [8.667, 8.682, 16.232], [5.558, 9.971, 18.242], [5.133, 8.499, 15.362], [8.641, 2.208, 18.158], [1.924, 3.461, 15.744], [1.785, 2.226, 12.213], [0.127, 7.468, 19.507], [7.0, 9.971, 15.358], [1.51, 2.1, 14.147], [7.632, 0.169, 12.916], [2.133, 7.449, 17.876], [3.716, 9.793, 16.392], [8.948, 3.548, 16.338]]}, "structure_after_r2SCAN": {"cell_angstrom": [10.5, 10.5, 29.0], "elements": "O O O O O O Si O Si Si Si O O O O O Si Si Si O O O O O O Si Si Si O O O Si O O O O Si O O O O Si O O O O Si Si O O Si Si O O Si O O O O O Si Si Si Si O O O Si O O O Si O O Hf O O Hf Hf Hf O O O Hf O O O O Hf O O O Hf O O Hf O O O O Hf O Hf O O Hf O O O O O O Hf Hf Hf O Hf Hf O O O Hf Hf O Hf O O O Hf O Hf O O O O O O O O Hf Hf O O Hf Tb O O O Sc Tb O Tb O Tb O Tb Sc O O O O O O Tb", "tags": "01000110010010111010110110011101111010000110111101110000110000011010101022221112112112212212212122211122122221112211111112221112121121212122221111111111111111111111", "positions_angstrom": [[2.609, 7.785, 8.192], [7.213, 5.287, 11.354], [5.663, 5.964, 8.409], [4.306, 8.141, 6.244], [8.296, 1.01, 6.08], [5.358, 9.498, 12.353], [6.906, 9.494, 11.75], [8.242, 5.737, 7.404], [5.286, 4.387, 8.343], [0.632, 6.151, 11.104], [10.488, 8.053, 6.358], [6.395, 3.799, 7.333], [5.476, 3.808, 12.473], [2.153, 3.563, 5.624], [5.582, 3.767, 9.818], [1.216, 9.868, 9.385], [4.018, 4.502, 12.736], [8.825, 5.439, 5.918], [1.27, 8.282, 8.969], [3.838, 4.085, 7.681], [4.608, 0.464, 10.324], [4.191, 6.088, 12.328], [0.274, 1.742, 5.914], [7.511, 2.604, 11.32], [5.839, 1.6, 14.179], [6.728, 1.001, 6.411], [0.624, 3.317, 6.158], [3.965, 9.962, 11.508], [7.905, 7.003, 9.578], [9.532, 0.71, 10.574], [6.477, 1.127, 8.039], [5.776, 0.147, 9.221], [9.384, 3.234, 9.771], [6.912, 9.94, 10.17], [3.721, 4.325, 14.326], [6.797, 8.0, 7.428], [0.402, 3.533, 9.304], [1.538, 8.068, 5.84], [9.853, 0.628, 8.108], [2.889, 5.972, 6.169], [6.051, 10.086, 5.987], [3.069, 7.266, 12.445], [1.122, 2.038, 9.692], [4.785, 4.361, 5.264], [2.809, 0.359, 12.102], [0.901, 4.809, 10.176], [6.459, 3.859, 11.21], [0.202, 0.627, 9.454], [9.567, 6.902, 5.62], [9.581, 6.26, 11.564], [7.175, 0.761, 14.147], [8.056, 6.637, 11.138], [9.976, 4.324, 5.588], [4.895, 9.647, 8.308], [7.15, 6.618, 8.221], [6.222, 2.207, 5.427], [3.154, 7.966, 13.897], [0.957, 7.464, 10.269], [7.487, 4.775, 5.155], [0.604, 3.731, 7.712], [3.409, 4.463, 6.147], [5.507, 8.925, 6.99], [6.265, 3.812, 5.713], [9.083, 2.245, 11.076], [3.346, 8.424, 11.287], [0.049, 7.833, 8.009], [10.138, 2.423, 12.276], [2.859, 7.511, 6.608], [1.651, 6.398, 12.34], [9.984, 9.557, 6.009], [7.533, 7.984, 11.918], [9.77, 0.587, 6.501], [8.881, 3.522, 21.338], [1.888, 8.773, 21.345], [7.131, 10.186, 21.824], [3.631, 1.127, 23.352], [0.143, 4.655, 19.692], [3.821, 0.604, 17.488], [1.99, 3.503, 19.279], [5.383, 2.274, 22.926], [2.069, 4.753, 17.633], [7.023, 4.49, 15.722], [3.636, 8.818, 23.304], [0.032, 0.844, 17.702], [7.076, 7.279, 15.339], [1.884, 6.051, 21.536], [7.134, 6.377, 23.348], [8.173, 7.512, 17.77], [7.133, 4.936, 21.822], [1.884, 3.523, 21.341], [8.968, 4.912, 17.682], [5.386, 3.52, 21.34], [3.632, 10.186, 21.827], [3.499, 7.503, 19.521], [8.883, 8.771, 21.342], [6.726, 6.136, 16.924], [0.134, 6.377, 23.35], [5.381, 0.799, 21.538], [7.133, 1.128, 23.348], [3.337, 2.164, 16.367], [0.288, 5.98, 17.394], [5.742, 6.893, 18.645], [8.882, 2.274, 22.923], [3.634, 3.569, 23.298], [4.745, 6.817, 16.353], [1.885, 7.522, 22.928], [1.883, 0.801, 21.537], [0.132, 1.129, 23.35], [3.635, 6.375, 23.348], [3.552, 2.22, 19.066], [8.909, 10.046, 17.639], [3.703, 4.73, 19.724], [0.133, 10.188, 21.826], [3.633, 4.936, 21.822], [9.021, 8.604, 19.212], [10.496, 9.827, 14.847], [5.371, 3.308, 19.175], [3.784, 6.128, 18.025], [7.124, 4.593, 19.672], [0.467, 2.213, 18.991], [10.502, 7.408, 16.084], [5.384, 7.523, 22.924], [1.883, 2.274, 22.926], [0.132, 8.819, 23.301], [5.25, 8.656, 19.306], [3.588, 9.994, 19.514], [7.033, 2.029, 19.645], [8.883, 0.798, 21.536], [1.853, 8.666, 19.121], [5.381, 8.771, 21.339], [7.151, 0.734, 18.189], [7.182, 9.705, 19.696], [5.384, 6.048, 21.533], [0.258, 1.94, 16.049], [7.13, 8.82, 23.298], [0.197, 4.787, 15.714], [7.133, 3.57, 23.3], [5.166, 4.541, 17.576], [0.13, 3.57, 23.297], [0.133, 4.938, 21.823], [8.884, 7.523, 22.927], [8.884, 6.05, 21.536], [0.099, 9.959, 19.645], [8.826, 3.598, 19.231], [1.787, 8.714, 15.569], [8.452, 1.689, 14.574], [2.938, 3.746, 11.83], [5.666, 1.906, 17.466], [10.393, 1.138, 14.165], [5.261, 3.172, 15.539], [1.712, 10.168, 17.569], [8.725, 8.615, 15.788], [5.578, 9.898, 17.75], [5.193, 8.518, 14.982], [8.663, 2.15, 17.69], [1.928, 3.482, 15.427], [1.9, 2.131, 11.955], [0.152, 7.432, 19.06], [7.02, 9.991, 15.153], [1.614, 2.061, 13.839], [7.675, 0.058, 12.698], [2.164, 7.384, 17.435], [3.719, 9.808, 15.941], [8.94, 3.536, 15.867]]}, "notes_on_the_results": {"known_limit": "Where our DFT code holds a lanthanide's 4f shell in the core, it uses pslibrary's PAW files with an added f projector. That projector was set by agreement with VASP, so a repeat in VASP isn't wholly independent. "}, "run_times": ["melt and quench of 2 cells with the learned potential PET-MAD, 64 runs (164 atoms): 1,965 to 4,419 s each on 4 vCPUs (AMD EPYC, Intel Xeon).", "r²SCAN relaxation in our DFT code, 128 runs (164 atoms): 109 to 863 s each on 16 vCPUs (AMD EPYC, Intel Xeon).", "HSE06 single point in our DFT code, 4 runs (164 atoms): 542 to 845 s each on 16 vCPUs (AMD EPYC, Intel Xeon)."]}